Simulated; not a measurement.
{"formula": "Cd2TeSe", "space_group": "P-4m2", "property": "point defect", "of": {"defect": "Se on Te's site"}, "method": {"name": "r²SCAN+rVV10 supercell at one k-point, searched from several starting structures in PBEsol, corrected for its size, and set against HSE06's band edges", "program": "VASP 6.6.1, with our DFT code for the band edges and the permittivity, and pydefect 0.10.1 for the correction", "known_error": "This sort of defect wasn't checked systematically, but donors' levels deeper than 0.1 eV were 0.4 eV from measured ones on average, and anion vacancies' 0.6 eV; formation energies were 0.5 eV off for Schottky and Frenkel pairs, nearly all in halides, and a like calculation of neutral oxygen vacancies was 0.8 eV off."}, "notes": ["Charges from +2 to −2 were calculated, in a supercell of 48 atoms whose images lie 11.8 Å apart. There, at one mean-value k-point, away from Γ, VASP relaxed 15 defect structures with PBEsol, and then, with r²SCAN+rVV10, the best at each charge that the defect held. A relaxation stops, often at its first step in the second functional, once it is predicted to gain under 4 meV more in the first or 8 meV in the second, and that gain is counted. One that runs out of steps may have up to 50 meV left. The size correction (after Kumagai and Oba) uses a static permittivity of 10.3 to 10.4 by axis.", "An electron that might trap itself beside it wasn't sought. Only the nearest neighbours are listed, so longer bonds may be left out.", "The remaining notes are on the crystal's structure and ground state.", "Without spin–orbit coupling, a narrow gap in r²SCAN+rVV10 of a compound of Sb, Te, Hg or Tl can be too wide as well as too narrow.", "With spin–orbit coupling a gap in r²SCAN+rVV10 is usually too narrow, so it needn't be nearer the real one than the gap without."], "caution": "Some of these results are doubtful; see the notes after them.", "values": {"host_band_gap_eV": 1.35, "stable_charges": [0], "transition_levels": [], "formation_energy_with_fermi_level_at_valence_band_top_eV": {"0": -0.04}, "formation_energy_with_fermi_level_in_mid_gap_eV": -0.04, "growth_for_these_energies": {"favours_the_defect": "most", "chemical_potentials_from_elements_at_0_K_eV": {"Se": -0.42, "Te": 0.0}, "in_equilibrium_with": ["the phases into which the crystal would decompose, in its place", "solid CdSe from the Materials Project", "solid CdTe from the Materials Project"]}}, "structure": {"cell": {"a": 4.47, "c": 6.284}, "sites": [["Cd", "2g", 0, 0.5, 0.2679], ["Te", "1a", 0, 0, 0], ["Se", "1c", 0.5, 0.5, 0.5]], "relaxed_in": "r²SCAN+rVV10", "starting_structure": "a calculated one from the Materials Project"}, "ground_state": {"method": "r²SCAN+rVV10", "program": "our DFT code", "energy_above_hull_meV_per_atom": 15, "magnetic_order": "none"}, "notes_on_the_results": {"notes": ["Aligned by the mean electrostatic potential, HSE06's valence-band top lies 0.23 eV below r²SCAN+rVV10's, and its conduction-band bottom 0.22 eV above r²SCAN+rVV10's, whose gap is 0.90 eV with the supercell's settings. These values leave out spin–orbit coupling, which narrows the ground state's gap by 0.22 eV. Unless it is said below, a deep level stays put while those edges move, so its depth changes by that edge's shift.", "The defect is neutral at every Fermi level, with no level in the gap.", "At a charge of 0, it has 4 Cd at 2.67 Å, where Te had 4 Cd at 2.80 Å.", "These energies put the crystal 15 meV per atom above its competing phases of other formulas, which is within the functional's error, so it is taken as level with them, which narrows the chemical potentials' range or fixes them.", "With the Fermi level at the valence-band top, the formation energy is 1.22 eV at a charge of +2. By these runs that charge is never stable, and in a larger cell the defect may not keep it.", "When neutral it costs about nothing, so it mixes freely with the host."]}, "run_times": {"this_property": ["Our DFT code, r²SCAN single point, 2 runs (4 atoms): 7 s (72 k-points) and 9 s (294 k-points) on 4 vCPUs (AMD EPYC).", "Our DFT code, r²SCAN single point with band energies, 3 runs (4 atoms, 245 k-points): from 7 s (bands at 3 k-points) to 16 s (bands at 100 k-points) on 4 vCPUs (AMD EPYC), summing to 33 s.", "Our DFT code, HSE06 single point (4 atoms, 108 k-points): 19 s on 16 vCPUs (AMD EPYC).", "Our DFT code, r²SCAN DFPT Γ-point phonons, permittivity and Born charges with their ground state (4 atoms, 245 k-points, 1,296-point k-mesh for the density and further k-points of its own for the field's response): 25 s on 16 vCPUs (AMD EPYC).", "pydefect, finite-size charge corrections, 13 runs: 1 to 3 s each on 4 vCPUs (AMD EPYC), summing to 27 s.", "Its runs, timed or not, include those on the perfect crystal, and any on an element, but not those behind its hull of competing phases."]}}